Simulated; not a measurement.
{"material": "amorphous Ti₈₆Te₁₄ oxide", "family": "optical oxide films and glasses", "design": {"base": "Ti", "second": "Te", "second_percent": 14, "third": null, "third_percent": 0, "fourth": null, "fourth_percent": 0}, "nominal_atomic_percent": {"O": 66.67, "Te": 4.67, "Ti": 28.67}, "method": "One cell of this glass, which learned potentials quenched from the melt and DFT then relaxed. One cell's values scatter about the glass's. Springs kept the hot anions from pairing. So fast a quench leaves more disorder than a real glass has, and the composition may really crystallise or unmix. VASP then calculated the cells in r²SCAN+rVV10 at one k-point, without spin. A cell counts as relaxed if no force is over 0.15 eV/Å. A learned potential proposes how the ions follow a strain or a field, and directions in which it slides are pinned. That can leave one cell's modulus a fifth too high. The moduli are Voigt's averages, an upper bound. Neighbours are counted within 1.32 times the cation's usual distance to its three nearest anions, and their means are over the cations. The mean bond length averages each kind of bond's median. The formation energy is from the elements' crystals and molecules, whose runs had their own cutoff and k-meshes, with no correction. The electrons' responses are plain r²SCAN's. The spectrum is of independent electrons on a finer mesh, with the empty bands raised by HSE06's shift. Tauc's line is fitted where α is 30,000 to 200,000 per cm, and no gap is given where it ends well below the cells' lowest transitions. The index is at 633 nm, from ε∞ in a finite field, with that spectrum's dispersion.", "check_against_measurements": {"summary": "Against measurements on dense films and bulk glasses of oxides and oxynitrides, this method's mean error, and its root-mean-square error in a change, were: density 1% low and 5% (45 cases); Young's modulus 18% low and 21% (29 cases); index 1% high and 3% (34 cases); dielectric constant κ 3% low and 37% (76 cases); Tauc gap 13% low and 23% (31 cases, and 1 with no value). Over amorphous materials of all sorts, they were 1% high and 2% for 50 bond lengths, and 1% high and 13% for 53 coordination numbers. No formation energy or thermal conductivity was compared.", "properties": {"density": {"bar": "met", "least_change_taken_as_resolved": "12%"}, "Young's modulus": {"bar": "missed, with an error in a change of 21% (23% among films), against a bar of 11% and 64% for predicting no change", "least_change_taken_as_resolved": "26%"}, "refractive index": {"bar": "missed, with an error in a change of 4.1% among films, against a bar of 3.5% and 19% for predicting no change", "least_change_taken_as_resolved": "7%"}, "dielectric constant κ": {"bar": "missed, with an error in a change of 37% (45% among films), against a bar of 15% and 90% for predicting no change", "least_change_taken_as_resolved": "57%"}, "Tauc gap": {"bar": "missed, with an error in a change of 23%, against a bar of 9% and 39% for predicting no change", "least_change_taken_as_resolved": "26%"}, "mean bond length": {"bar": "missed, with an error in a change of 2.7% among films, against a bar of 2% and 22% for predicting no change", "least_change_taken_as_resolved": "4%"}, "mean coordination number": {"bar": "missed, with an error in a change of 13% (15% among films), against a bar of 10% and 69% for predicting no change", "least_change_taken_as_resolved": "17%"}}}, "atoms_in_the_cell": {"O": 66, "Te": 5, "Ti": 28}, "density_g_per_cm3": 4.184, "youngs_modulus_gpa": 102.824, "mean_coordination": 5.485, "mean_bond_length_angstrom": 1.941, "formation_energy_ev_per_atom": -2.936, "static_dielectric_constant": 26.959, "refractive_index": 2.361, "tauc_gap_ev": 3.79, "bulk_modulus_gpa": 81.253, "shear_modulus_gpa": 39.882, "electronic_dielectric_constant": 5.227, "hse06_gap_between_levels_at_gamma_ev": 3.855, "failures": [], "structure_from_the_learned_potential": {"cubic_cell_side_angstrom": 10.644, "positions_angstrom": {"O": [[2.642, 9.591, 0.786], [4.477, 6.224, 4.609], [2.568, 1.481, 1.973], [9.864, 7.579, 5.226], [1.8, 0.615, 10.064], [10.166, 10.459, 0.464], [1.531, 9.784, 2.868], [8.958, 6.818, 9.609], [8.901, 8.53, 1.326], [2.961, 6.879, 0.458], [8.162, 6.096, 1.845], [4.888, 8.722, 10.294], [8.389, 2.685, 7.146], [10.209, 0.767, 8.053], [3.341, 3.14, 6.421], [1.872, 5.278, 5.236], [6.213, 4.506, 3.41], [4.664, 0.507, 5.95], [5.996, 2.986, 1.367], [0.063, 8.514, 7.928], [5.637, 2.428, 7.61], [8.276, 9.058, 6.621], [10.206, 4.954, 0.274], [4.791, 8.224, 6.418], [10.34, 0.819, 2.668], [1.269, 3.17, 8.495], [6.875, 6.982, 4.796], [1.744, 8.771, 5.852], [5.885, 7.984, 2.395], [3.87, 9.449, 4.376], [1.27, 6.153, 9.101], [2.259, 1.276, 4.581], [8.088, 4.464, 5.085], [7.007, 10.075, 1.125], [2.799, 8.268, 8.087], [9.189, 9.37, 3.644], [7.36, 1.001, 3.064], [2.32, 0.341, 7.174], [0.634, 2.449, 0.832], [7.13, 5.106, 8.486], [8.407, 1.458, 0.807], [4.455, 10.045, 8.247], [0.817, 3.093, 3.52], [0.082, 10.513, 5.41], [1.262, 7.342, 3.503], [9.546, 2.71, 9.514], [4.847, 0.671, 0.327], [6.715, 7.913, 8.437], [9.835, 4.71, 7.783], [7.886, 4.065, 0.056], [2.614, 3.978, 0.272], [1.72, 5.249, 2.189], [6.459, 2.181, 5.094], [0.557, 2.695, 6.02], [8.605, 9.619, 9.346], [4.858, 0.815, 2.941], [3.23, 3.895, 3.585], [3.55, 7.447, 2.864], [9.11, 1.868, 4.789], [5.824, 5.652, 0.428], [7.341, 1.114, 9.107], [4.565, 6.206, 8.593], [8.588, 3.538, 2.419], [3.605, 1.843, 9.101], [0.612, 7.297, 0.982], [6.537, 9.438, 4.512]], "Te": [[1.396, 7.135, 7.492], [7.119, 1.339, 7.207], [6.283, 5.188, 5.193], [5.492, 4.776, 9.4], [6.496, 8.287, 0.646]], "Ti": [[4.961, 8.079, 8.335], [7.001, 4.692, 1.644], [2.705, 5.888, 3.71], [8.852, 10.349, 1.975], [0.653, 10.27, 7.115], [0.128, 1.469, 4.341], [6.194, 1.278, 1.472], [9.036, 0.838, 9.732], [3.022, 0.282, 3.382], [2.027, 2.508, 9.878], [3.528, 9.549, 6.37], [1.666, 5.726, 0.206], [10.232, 2.919, 7.608], [9.461, 6.904, 0.826], [8.567, 8.303, 8.304], [2.078, 3.392, 2.195], [5.933, 0.515, 4.373], [0.411, 8.645, 4.4], [7.887, 2.919, 4.08], [8.203, 8.417, 4.96], [2.066, 3.475, 5.161], [3.698, 10.501, 9.975], [5.067, 7.961, 4.07], [2.213, 8.054, 1.733], [9.477, 3.177, 0.83], [1.128, 0.358, 1.192], [8.862, 4.937, 9.275], [3.928, 1.697, 7.276]]}}, "structure_relaxed_by_dft": {"cubic_cell_side_angstrom": 10.639, "positions_angstrom": {"O": [[2.634, 9.591, 0.759], [4.447, 6.228, 4.637], [2.559, 1.481, 1.971], [9.873, 7.557, 5.213], [1.798, 0.631, 10.056], [10.166, 10.473, 0.447], [1.563, 9.781, 2.858], [8.958, 6.831, 9.611], [8.939, 8.539, 1.362], [2.966, 6.876, 0.445], [8.147, 6.096, 1.831], [4.891, 8.717, 10.296], [8.377, 2.652, 7.144], [10.202, 0.763, 8.045], [3.309, 3.158, 6.422], [1.834, 5.281, 5.214], [6.176, 4.561, 3.403], [4.64, 0.514, 5.927], [6.015, 2.975, 1.369], [0.083, 8.492, 7.922], [5.63, 2.431, 7.579], [8.323, 9.065, 6.615], [10.192, 4.97, 0.269], [4.788, 8.218, 6.419], [10.343, 0.8, 2.667], [1.263, 3.158, 8.47], [6.866, 6.961, 4.815], [1.76, 8.759, 5.855], [5.919, 8.056, 2.42], [3.87, 9.433, 4.373], [1.25, 6.164, 9.101], [2.258, 1.281, 4.58], [8.058, 4.458, 5.08], [7.025, 10.06, 1.059], [2.799, 8.279, 8.11], [9.173, 9.381, 3.684], [7.37, 0.949, 3.042], [2.319, 0.328, 7.187], [0.631, 2.469, 0.833], [7.119, 5.116, 8.51], [8.403, 1.46, 0.815], [4.475, 10.045, 8.235], [0.81, 3.084, 3.528], [0.107, 10.497, 5.409], [1.292, 7.359, 3.497], [9.564, 2.684, 9.522], [4.834, 0.678, 0.324], [6.723, 7.915, 8.421], [9.822, 4.703, 7.797], [7.894, 4.045, 0.062], [2.609, 3.985, 0.264], [1.704, 5.248, 2.186], [6.438, 2.185, 5.051], [0.534, 2.68, 6.012], [8.617, 9.613, 9.332], [4.867, 0.786, 2.922], [3.214, 3.899, 3.583], [3.582, 7.428, 2.835], [9.093, 1.836, 4.784], [5.82, 5.636, 0.415], [7.325, 1.119, 9.126], [4.567, 6.206, 8.59], [8.57, 3.543, 2.426], [3.604, 1.841, 9.081], [0.622, 7.297, 0.983], [6.535, 9.431, 4.559]], "Te": [[1.422, 7.13, 7.495], [7.098, 1.318, 7.245], [6.26, 5.177, 5.197], [5.481, 4.772, 9.388], [6.479, 8.278, 0.652]], "Ti": [[4.96, 8.073, 8.335], [6.979, 4.686, 1.653], [2.709, 5.893, 3.714], [8.847, 10.346, 1.991], [0.648, 10.252, 7.125], [0.13, 1.463, 4.35], [6.201, 1.254, 1.445], [9.048, 0.821, 9.735], [3.028, 0.289, 3.377], [2.034, 2.518, 9.859], [3.528, 9.543, 6.367], [1.661, 5.734, 0.199], [10.213, 2.905, 7.606], [9.459, 6.909, 0.833], [8.565, 8.293, 8.294], [2.054, 3.41, 2.175], [5.941, 0.515, 4.362], [0.411, 8.639, 4.409], [7.888, 2.909, 4.089], [8.191, 8.406, 4.962], [2.045, 3.482, 5.145], [3.692, 10.496, 9.953], [5.055, 7.959, 4.08], [2.224, 8.057, 1.725], [9.457, 3.166, 0.839], [1.137, 0.358, 1.191], [8.865, 4.947, 9.293], [3.907, 1.707, 7.251]]}}, "run_times": ["melt and quench on the learned potential PET-MAD-S 1.6 (with VASP's single points, to correct its pressure), 6 runs (99 to 102 atoms): 6,008 to 8,518 s each on 4 vCPUs (AMD EPYC, Intel Xeon).", "r²SCAN+rVV10 relaxation in VASP, 6 runs (99 to 102 atoms): 580 to 1,631 s each on 16 vCPUs (AMD EPYC, Intel Xeon).", "r²SCAN response to a field in VASP, 4 runs (99 to 102 atoms): 1,293 to 2,056 s each on 16 vCPUs (AMD EPYC, Intel Xeon).", "r²SCAN+rVV10 force constants in VASP, 4 runs (99 to 102 atoms): 550 to 720 s each on 16 vCPUs (AMD EPYC).", "r²SCAN+rVV10 elastic constants in VASP, 6 runs (99 to 102 atoms): 1,005 to 2,178 s each on 16 vCPUs (AMD EPYC, Intel Xeon).", "HSE06 levels in VASP, 4 runs (99 to 102 atoms): 255 to 362 s each on 16 vCPUs (AMD EPYC).", "r²SCAN optical spectrum in VASP, 4 runs (99 to 102 atoms): 636 to 1,373 s each on 16 vCPUs (AMD EPYC)."]}